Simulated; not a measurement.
{"formula": "LiSrLa3MnO8", "space_group": "Amm2", "property": "magnetic ground state among collinear orders", "method": {"name": "r²SCAN+U (U = 1.7 eV on Mn)", "program": "dft", "known_error": "On oxides and halides with a U in our tests, it told rightly whether a magnet has a net moment or is an antiferromagnet in 158 of 184, missed measured ordered moments by 0.3 μB on average, and gave an order to 10 of 11 that really have none. Its competing phases and elements may have used any of our builds. Put on one zero, their energies agreed within 0.13 meV per atom in nine of ten, but about one magnetic run in fifty ended in another state."}, "notes": ["The moments are spins alone, and a site's is that within a sphere whose radius is about 0.4 of its atom's shortest bond.", "A label such as O3 counts that element's sites, in the structure's order.", "In our tests on oxides, the gap in r²SCAN with a U missed measured ones by 0.5 eV on average, and was about as often too wide as too narrow."], "caution": "Some of these results are doubtful; see the notes after them.", "values": {"magnetic_order": "antiferromagnetic", "kind_of_order_is_decided_in_this_method": true, "net_moment_μB_per_formula_unit": 0.0, "site_moments_μB": {"Mn": [2.51, -2.51], "O3": [0.03, -0.03]}, "list_of_orders": [{"order": "the ground state's order (spins opposed in all of the Mn–Mn pairs at 5.37 Å, all at 5.39 Å and half at 6.86 Å)", "energy_meV_per_magnetic_atom": -2.5}, {"order": "spins opposed in none of the Mn–Mn pairs at 5.37 Å, all at 5.39 Å and none at 6.86 Å", "energy_meV_per_magnetic_atom": -1.4}, {"order": "spins opposed in all of the Mn–Mn pairs at 5.37 Å, none at 5.39 Å and half at 6.86 Å", "energy_meV_per_magnetic_atom": -1.3}, {"order": "spins opposed in none of the Mn–Mn pairs at 5.37 Å, all at 5.39 Å and all at 6.86 Å", "energy_meV_per_magnetic_atom": -0.2}, {"order": "parallel spins", "energy_meV_per_magnetic_atom": 0}]}, "structure": {"cell": {"a": 5.389, "b": 5.373, "c": 12.629}, "sites": [["Li", "2a", 0, 0, 0], ["Sr", "2b", 0.5, 0, 0.1306], ["La", "2a", 0, 0, 0.3502], ["La", "2a", 0, 0, 0.6263], ["La", "2b", 0.5, 0, 0.8563], ["Mn", "2b", 0.5, 0, 0.4903], ["O", "2a", 0, 0, 0.1697], ["O", "2a", 0, 0, 0.8071], ["O", "2b", 0.5, 0, 0.3326], ["O", "2b", 0.5, 0, 0.6507], ["O", "8f", 0.257, 0.2443, 0.4868]], "relaxed_in": "r²SCAN+U (U = 1.7 eV on Mn)", "starting_structure": "a calculated one from the Materials Project"}, "ground_state": {"method": "r²SCAN+U", "program": "dft", "energy_above_hull_meV_per_atom": 5}, "notes_on_the_results": {"notes": ["By their coarse meshes of k-points, the list's energies can be several meV off.", "The crystal lies 5 meV per atom above another structure of this formula, one from the Materials Project in space group Cmcm.", "Spins are opposed in all of the Mn–Mn pairs at 5.37 Å and in all at 5.39 Å. The spins form alternating (111) layers, 3.6 Å apart.", "This is the lowest state found from seven collinear starts. The list's distances and energies, per Mn, are from rougher runs with fewer k-points, on the structure relaxed from parallel spins. With the full k-points, and relaxed only where that promised a gain, this state lies 2.5 meV per Mn below parallel spins. Relaxing this order promised next to no gain, so its structure is the one to which the parallel start relaxed. The list leaves out further states, from +1.1 up."]}}